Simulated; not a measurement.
{"formula": "Zr6CoSn2", "space_group": "P-62m", "property": "Bader charges", "method": {"name": "r²SCAN, with Bader's analysis of the density", "program": "our DFT code", "known_error": "In our tests on over 100 crystals, our DFT code's and VASP's mean charges of an element differed by 0.01 e in the median, and by about 0.3 e at most, in perchlorates, where our DFT code's match a calculation with all the electrons."}, "notes": ["Sites are numbered by element in the order of the structure's list, and are given only where an element's atoms differ by 0.05 e or more.", "A Bader charge is not an oxidation state: in a salt it's usually smaller, and in an alloy it also counts how the atoms share the space.", "Our own script averages the atoms' charges, and gives any maximum of the density on a bond between two like atoms of a non-metal or metalloid to those atoms.", "Electrons between the atoms, as in an electride, count as an atom's unless the density has a maximum there.", "The values leave out spin–orbit coupling."], "values": {"mean_charges_e": {"Zr": 0.95, "Co": -2.25, "Sn": -1.73}, "charges_of_unlike_sites_e": {"Zr1": 0.92, "Zr2": 0.98}, "mean_basin_volumes_Å3": {"Zr": 18.3, "Co": 22.2, "Sn": 30.2}}, "structure": {"cell": {"a": 7.998, "c": 3.479}, "sites": [["Zr", "3f", 0.3962, 0, 0], ["Zr", "3g", 0.7602, 0, 0.5], ["Co", "1a", 0, 0, 0], ["Sn", "2d", "1/3", "2/3", 0.5]], "relaxed_in": "r²SCAN", "starting_structure": "a calculated one from the Materials Project"}, "ground_state": {"method": "r²SCAN", "program": "our DFT code", "energy_above_hull_meV_per_atom": 0, "magnetic_order": "none"}, "run_times": {"this_property": ["Our DFT code, r²SCAN single point with Bader charges (9 atoms, 686 k-points): 52 s on 4 vCPUs (AMD EPYC)."]}}